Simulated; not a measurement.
{"formula": "SbF3", "space_group": "C2/m", "property": "Mössbauer parameters", "of": {"nucleus": "121Sb"}, "method": {"name": "r²SCAN+rVV10", "program": "dft", "known_error": "In our tests its isomer shifts missed 16 measured ones by 0.5 mm/s on average, and its quadrupole couplings missed 83 measured ones of various elements, three of them Sb's, by 10% in the median."}, "notes": ["The parameters are for atoms at rest. Velocities are for the γ ray of 37.13 keV. The coupling is eQVzz, for the ground level's tabulated quadrupole moment Q of −543 mb (Stone, IAEA, INDC(NDS)-0833, 2021).", "The isomer shift is against InSb, from the density at the nucleus by a straight line that is fitted to the measured shifts of 16 sites. In our tests that line put InSb itself at +0.47 mm/s, and not at zero. How well it ranks similar crystals hasn't been tested.", "Spin–orbit coupling is left out, which can move the gradients at and beside Sb. In our tests it moved some heavy elements' by next to nothing, and Bi's in Bi₂Se₃ by over half.", "The remaining notes are on the crystal's structure and ground state.", "The gap of a halide in r²SCAN+rVV10 is typically 25 to 35% too narrow, by our tests."], "values": {"sites": {"Sb": {"isomer_shift_mm_per_s": -7.02, "quadrupole_coupling_mm_per_s": 16.47, "Vzz_1e21_V_per_m2": -37.6, "asymmetry": 0.03, "Vzz_axis": "at 32° to its shortest bond (to F)"}}}, "structure": {"cell": {"a": 8.146, "b": 7.089, "c": 4.296, "beta": 90.72}, "sites": [["Sb", "4i", 0.2393, 0, 0.4017], ["F", "4i", 0.0859, 0, 0.742], ["F", "8j", 0.137, 0.3162, 0.3221]], "relaxed_in": "r²SCAN+rVV10", "starting_structure": "a calculated one from the Alexandria database"}, "ground_state": {"method": "r²SCAN+rVV10", "program": "dft", "energy_above_hull_meV_per_atom": 38, "magnetic_order": "none"}, "notes_on_the_results": {"notes": ["By Löwdin's projections, Sb's valence shell holds 1.80 s and 1.47 p electrons, of which the p orbital along the axis of Vzz holds 0.65 electrons, and the two across it 0.41 each on average. These counts move charge from anions to cations, so they compare only between sites with like neighbours, and to about 0.03 electron. In our tests such counts followed large changes of a gradient, but not always those of about 10%. In a few test crystals an s electron was worth about −19 mm/s of shift, and a p electron +1.", "The remaining notes are on the crystal's structure and ground state.", "The crystal lies 38 meV per atom above another structure of this formula, a measured one (COD 1527327) in space group Ama2."]}, "run_times": {"this_property": ["r²SCAN+rVV10 single point with electric field gradients (8 atoms, 336 k-points): 18 s on 4 vCPUs (Intel Xeon).", "r²SCAN+rVV10 single point (8 atoms, 336 k-points): 24 s on 4 vCPUs (Intel Xeon).", "Together these used 2.8 vCPU-minutes."]}}